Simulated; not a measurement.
{"formula": "Li4ScOsO6", "space_group": "C2", "property": "altermagnetism and spin splitting", "method": {"name": "r²SCAN", "program": "dft", "known_error": "Its classing of a given order agreed with a second analysis for all 137 antiferromagnets in our tests, so it is as sure as the calculated order and structure."}, "notes": ["The values leave out spin–orbit coupling.", "The remaining notes are on the crystal's structure and ground state.", "With spin–orbit coupling a gap in r²SCAN is usually too narrow, so it needn't be nearer the real one than the gap without.", "The magnetic orders were compared without spin–orbit coupling, which is strong on Os, and can change which is lowest.", "r²SCAN can choose the wrong magnetic order, or give one to a crystal that really has none."], "caution": "The crystal's structure or ground state is in some doubt; see the notes after the results.", "structure": {"cell": {"a": 5.183, "b": 8.977, "c": 5.138, "beta": 109.54}, "sites": [["Li", "2a", 0, 0, 0], ["Li", "2a", 0, 0.317, 0], ["Li", "2a", 0, 0.6422, 0], ["Li", "2b", 0, 0.1554, 0.5], ["Sc", "2b", 0, 0.822, 0.5], ["Os", "2b", 0, 0.4882, 0.5], ["O", "4c", 0.2295, 0.6474, 0.737], ["O", "4c", 0.2369, 0.4857, 0.2682], ["O", "4c", 0.2383, 0.3344, 0.7343]], "relaxed_in": "r²SCAN", "starting_structure": "a calculated one from the Open Quantum Materials Database"}, "values": {"is_altermagnet": false, "largest_spin_moment_within_a_sphere_μB": 1.38}, "ground_state": {"method": "r²SCAN", "program": "dft", "energy_above_hull_meV_per_atom": 5, "magnetic_order": "antiferromagnetic"}, "notes_on_the_results": {"notes": ["In the calculated order, spins are opposed in all of the Os–Os pairs at 5.14 Å and in 2/3 at 5.18 Å. The real crystal's pattern can be another.", "It isn't an altermagnet, since a translation takes one spin's atoms to the other's, which makes the two spins' bands the same at every k-point. None of the orders that were searched is one.", "The remaining notes are on the crystal's structure and ground state.", "Without a U, the gap in r²SCAN of a compound with moments on an open d shell can be several times too narrow."]}}